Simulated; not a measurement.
{"formula": "CoSn2Br6", "space_group": "C2/c", "property": "magnetic ground state among collinear orders", "method": {"name": "r²SCAN+U+rVV10 (U = 2.3 eV on Co)", "program": "dft", "known_error": "On oxides and halides with a U in our tests, it told rightly whether a magnet has a net moment or is an antiferromagnet in 158 of 184, missed measured ordered moments by 0.3 μB on average, and gave an order to 10 of 11 that really have none. Its competing phases and elements may have used any of our builds. Put on one zero, their energies agreed within 0.13 meV per atom in nine of ten, but about one magnetic run in fifty ended in another state."}, "notes": ["The moments are spins alone, and a site's is that within a sphere whose radius is about 0.4 of its atom's shortest bond.", "A label such as Br1 counts that element's sites, in the structure's order.", "The values with spin–orbit coupling rest on a further run, with no atom moved and the spins started along c. All the others leave it out.", "In our tests on five chlorides and bromides, the gap in r²SCAN with a U was up to 1.5 eV too narrow."], "caution": "Some of these results are doubtful; see the notes after them.", "values": {"magnetic_order": "antiferromagnetic", "kind_of_order_is_decided_in_this_method": true, "net_moment_μB_per_formula_unit": 0.0, "site_moments_μB": {"Co": [2.61, -2.61], "Br1": [0.04, -0.04], "Br2": [0.03, -0.03]}, "with_spin_orbit": {"sizes_of_spin_moments_μB": {"Co": 2.61}}, "without_it_on_the_same_k_points": {"sizes_of_spin_moments_μB": {"Co": 2.61}}, "list_of_orders": [{"order": "the ground state's order (spins opposed in all of the Co–Co pairs at 6.03 Å, none at 6.07 Å and all at 7.04 Å)", "energy_meV_per_magnetic_atom": -0.9}, {"order": "spins opposed in all of the Co–Co pairs at 6.03 Å, none at 6.07 Å and none at 7.04 Å", "energy_meV_per_magnetic_atom": -0.8}, {"order": "spins opposed in all of the Co–Co pairs at 6.03 Å, all at 6.07 Å and half at 7.04 Å", "energy_meV_per_magnetic_atom": -0.6}, {"order": "spins opposed in half of the Co–Co pairs at 6.03 Å, none at 6.07 Å and all at 7.04 Å", "energy_meV_per_magnetic_atom": -0.4}, {"order": "parallel spins", "energy_meV_per_magnetic_atom": 0}]}, "structure": {"cell": {"a": 12.863, "b": 17.904, "c": 6.062, "beta": 122.32}, "sites": [["Co", "4e", 0, 0.1773, 0.25], ["Sn", "8f", 0.1366, 0.4009, 0.1222], ["Br", "8f", 0.1106, 0.0946, 0.6247], ["Br", "8f", 0.1283, 0.246, 0.1381], ["Br", "8f", 0.1584, 0.4187, 0.5901]], "relaxed_in": "r²SCAN+U+rVV10 (U = 2.3 eV on Co)", "starting_structure": "a calculated one from the Alexandria database"}, "ground_state": {"method": "r²SCAN+U+rVV10", "program": "dft", "energy_above_hull_meV_per_atom": 68}, "notes_on_the_results": {"notes": ["By their coarse meshes of k-points, the list's energies can be several meV off.", "The lowest orders that were compared lie within 1 meV per magnetic atom of each other, so in this method the crystal would order only below about 10 K, if at all, unless other pairs of spins couple more strongly.", "The crystal's relaxation moved far from the starting structure.", "Spins are opposed in all of the Co–Co pairs at 6.04 Å and in none at 6.06 Å. The spins form alternating (110) layers, 3.3 to 6.0 Å apart. With its spins parallel, the net moment is 3.00 μB per formula unit, which counts the spin outside the spheres too.", "This is the lowest state found from 15 collinear starts. The list's distances and energies, per Co, are from rougher runs with fewer k-points, on the structure relaxed from parallel spins. With the two compared states relaxed and with the full k-points, this state lies 0.9 meV per Co below parallel spins. The list leaves out further states, from −0.4 up.", "The electrons with a U may settle in several states, and this is the lowest that a search found in this cell."]}}